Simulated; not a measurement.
{"formula": "Cu2ZnSnSeS3", "space_group": "P1", "property": "band gap under pressure", "method": {"name": "r²SCAN, from cells of slightly less and more volume with the shape and atoms relaxed, at 0 K", "program": "dft", "known_error": "In our tests of r²SCAN on nine mostly stiff crystals without moments, the gap's dE/d ln V was on average 1.0 eV from the measured one and its dE/dP 7 meV per GPa, though a soft crystal's error per GPa can be many times that."}, "notes": ["The slopes leave out spin–orbit coupling, which can change them.", "The remaining notes are on the crystal's structure and ground state.", "r²SCAN puts Cu's and Ag's filled d levels too high, so such a compound's gap is typically 0.6 to 1.1 eV too narrow, and can close."], "values": {"gap_slope_with_pressure_meV_per_GPa": 37.9, "gap_slope_with_log_volume_eV": -2.78, "least_direct_gap_slope_with_log_volume_eV": -2.78, "hydrostatic_bulk_modulus_GPa": 73.5}, "structure": {"cell": {"a": 5.484, "b": 5.479, "c": 6.722, "alpha": 114.16, "beta": 114.22, "gamma": 89.84}, "sites": [["Cu", "1a", 0, 0, 0], ["Cu", "1a", 0.2061, 0.736, 0.4715], ["Zn", "1a", 0.4732, 0.5179, 0.9916], ["Sn", "1a", 0.7311, 0.2601, 0.4845], ["Se", "1a", 0.5979, 0.1151, 0.7468], ["S", "1a", 0.1143, 0.6496, 0.7428], ["S", "1a", 0.3364, 0.3847, 0.2277], ["S", "1a", 0.8604, 0.8702, 0.2272]], "relaxed_in": "r²SCAN", "starting_structure": "a calculated one from the Materials Project"}, "ground_state": {"method": "r²SCAN", "program": "dft", "energy_above_hull_meV_per_atom": 13, "band_gap_eV": 0.37, "band_gap_with_spin_orbit_eV": 0.37, "magnetic_order": "none"}, "notes_on_the_results": {"notes": ["With 1% less and more volume (steps of 0.01 in ln V), and the shape and atoms relaxed, the pressure changes by +0.75 and −0.72 GPa, which is a bulk modulus of 73.5 GPa. Each 1% of volume changes a by 0.34%, b by 0.34% and c by 0.32%, and the angles too.", "The r²SCAN gap changes by +28 meV when squeezed and by −28 meV when stretched, so dE/d ln V is −2.78 eV and dE/dP is 37.9 meV per GPa.", "The gap stays direct, so the least direct gap has nearly the same slope."]}, "run_times": {"this_property": ["r²SCAN relaxation in a fixed cell, 9 runs (8 atoms, 294 k-points): from 16 s (1 step) to 51 s (5 steps) on 16 vCPUs (AMD EPYC), summing to 5.2 min.", "r²SCAN single point with band energies, 3 runs (8 atoms, 150 k-points, bands at 124 k-points): 13 to 15 s each on 16 vCPUs (AMD EPYC), summing to 42 s.", "Together these used 95 vCPU-minutes."]}}